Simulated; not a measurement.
{"series": "added Br, on bare Ru(10-10)", "what_changes": "the coverage", "about": "These values are gathered from the members' own records, and the series may have further members that aren't given here. A pair of members is compared in the methods that have both. The methods disagree on it if two put it in opposite orders, each by more than any stated margin, and it's otherwise too close to tell if one is within that margin. Signs are counted likewise. A percentage is null where the mean size is within the margin. Agreement between methods doesn't show that they're right.", "quantities": [{"quantity": "the mean energy of 1/2 Br₂(g) → Br(surface), in eV", "methods_and_checks": ["r²SCAN+rVV10, on the lowest structures that a search on learned potentials and DFT's relaxations found. A mean or a change counts from the starting surface. RPBE and rev-vdW-DF2 are single points on the r²SCAN+rVV10 structures and lattice, and of those only rev-vdW-DF2 has dispersion. The cell keeps the untreated lattice, so a modified layer can be strained. Energies have no zero-point, thermal or spin–orbit terms, and none is a barrier. Against measurements, r²SCAN+rVV10 overbound atoms on metals by a mean 12% of their bonds (28% for halogens), where RPBE erred by 5%, and its shifts of levels were off by 38%. Both missed our marks."], "members": [{"member": "1.1 per nm², or 1/8 for each (1×1) cell of the unreconstructed face", "note": "The added atoms lie on the surface, and break none of its back bonds. Its own record lists a doubt.", "r²SCAN+rVV10": -2.69, "RPBE": -2.06, "rev-vdW-DF2": -2.5}, {"member": "2.2 per nm², or 1/4 for each (1×1) cell of the unreconstructed face", "note": "The added atoms lie on the surface, and break none of its back bonds. Its own record lists a doubt.", "r²SCAN+rVV10": -2.72, "RPBE": -2.06, "rev-vdW-DF2": -2.51}, {"member": "4.4 per nm², or 1/2 for each (1×1) cell of the unreconstructed face", "note": "The added atoms lie on the surface, and break none of its back bonds. Its own record lists a doubt.", "r²SCAN+rVV10": -2.75, "RPBE": -2.06, "rev-vdW-DF2": -2.54}, {"member": "6.5 per nm², or 3/4 for each (1×1) cell of the unreconstructed face", "note": "The added atoms lie on the surface, and break none of its back bonds. Its own record lists a doubt.", "r²SCAN+rVV10": -2.55, "RPBE": -1.74, "rev-vdW-DF2": -2.32}, {"member": "8.7 per nm², or 1 for each (1×1) cell of the unreconstructed face", "note": "The added atoms lie on the surface, and break none of its back bonds. Its own record lists a doubt.", "r²SCAN+rVV10": -2.39, "RPBE": -1.52, "rev-vdW-DF2": -2.16}, {"member": "13.1 per nm², or 3/2 for each (1×1) cell of the unreconstructed face", "note": "Back bonds broken in the cell: 8. Added atoms that lie beneath a neighbour: 1. Atoms other than H, N, O, S and halogens that lie over 1.2 Å from the starting places that they best match: 1 Ru (up to 7.3 Å; 1 lifted by over 1.5 Å, and at most 4.9). A lifted Ru is in a nearly free RuBr₄ molecule, as its one bond to the rest is 2.91 Å long, against 2.35 for its shortest. DFT also reached a lower structure, which doesn't count, as RuBr₄ had come off it. The lowest that doesn't count lies 0.38 eV a cell below this one (2% of the first reaction's size). Its own record lists a doubt.", "r²SCAN+rVV10": -1.68, "RPBE": -1.0, "rev-vdW-DF2": -1.49}, {"member": "17.4 per nm², or 2 for each (1×1) cell of the unreconstructed face", "note": "Back bonds broken in the cell: 16. Added atoms that lie beneath a neighbour: 4. Atoms other than H, N, O, S and halogens that lie over 1.2 Å from the starting places that they best match: 2 Ru (up to 7.0 Å; 2 lifted by over 1.5 Å, and at most 6.2). Its own record lists a doubt.", "r²SCAN+rVV10": -1.43, "RPBE": -0.81, "rev-vdW-DF2": -1.25}], "agreement": {"margin": 0.03, "all methods": {"on_each_member's_sign": {"agree": 7, "disagree": 0}, "on_each_pair's_order": {"agree": 18, "disagree": 0, "too_close_to_tell": 3}}, "RPBE against r²SCAN+rVV10": {"on_each_member's_sign": {"agree": 7, "disagree": 0}, "on_each_pair's_order": {"agree": 18, "disagree": 0, "too_close_to_tell": 3}, "mean_difference": 0.709, "mean_absolute_difference_as_percent_of_the_mean_size": 30.6, "mean_absolute_difference_in_changes_between_members_as_percent_of_their_mean_size": 18.0}, "rev-vdW-DF2 against r²SCAN+rVV10": {"on_each_member's_sign": {"agree": 7, "disagree": 0}, "on_each_pair's_order": {"agree": 19, "disagree": 0, "too_close_to_tell": 2}, "mean_difference": 0.206, "mean_absolute_difference_as_percent_of_the_mean_size": 8.9, "mean_absolute_difference_in_changes_between_members_as_percent_of_their_mean_size": 3.9}}}, {"quantity": "the change of the work function, in eV", "methods_and_checks": [{"for": ["1.1 per nm², or 1/8 for each (1×1) cell of the unreconstructed face", "2.2 per nm², or 1/4 for each (1×1) cell of the unreconstructed face", "4.4 per nm², or 1/2 for each (1×1) cell of the unreconstructed face", "6.5 per nm², or 3/4 for each (1×1) cell of the unreconstructed face", "8.7 per nm², or 1 for each (1×1) cell of the unreconstructed face"], "about": "r²SCAN+rVV10, on the lowest structures that a search on learned potentials and DFT's relaxations found. A mean or a change counts from the starting surface. RPBE and rev-vdW-DF2 are single points on the r²SCAN+rVV10 structures and lattice, and of those only rev-vdW-DF2 has dispersion. The cell keeps the untreated lattice, so a modified layer can be strained. Energies have no zero-point, thermal or spin–orbit terms, and none is a barrier. Against measurements, r²SCAN+rVV10 overbound atoms on metals by a mean 12% of their bonds (28% for halogens), where RPBE erred by 5%, and its shifts of levels were off by 38%. Both missed our marks."}, {"for": ["13.1 per nm², or 3/2 for each (1×1) cell of the unreconstructed face", "17.4 per nm², or 2 for each (1×1) cell of the unreconstructed face"], "about": "r²SCAN+rVV10, on the lowest structures that a search on learned potentials and DFT's relaxations found. A mean or a change counts from the starting surface. RPBE and rev-vdW-DF2 are single points on the r²SCAN+rVV10 structures and lattice, and of those only rev-vdW-DF2 has dispersion. The cell keeps the untreated lattice, so a modified layer can be strained. Energies have no zero-point, thermal or spin–orbit terms, and none is a barrier. Against measurements, r²SCAN+rVV10 overbound atoms on metals by a mean 12% of their bonds (28% for halogens), where RPBE erred by 5%, and its shifts of levels were off by 38%. Both missed our marks. A rebuilt layer's shift of levels depends on the structure that its search ended in, which all the methods share. In 76 such layers a second search moved it by a mean 22% (0.24 eV) in r²SCAN+rVV10, and by up to 2 eV, with a change of sign. It moved 78 plain overlayers' shifts by a mean 4%, and seven of those by 0.05 to 0.5 eV."}], "members": [{"member": "1.1 per nm², or 1/8 for each (1×1) cell of the unreconstructed face", "note": "Its own record lists a doubt.", "r²SCAN+rVV10": 0.12, "RPBE": 0.13, "rev-vdW-DF2": 0.08}, {"member": "2.2 per nm², or 1/4 for each (1×1) cell of the unreconstructed face", "note": "Its own record lists a doubt.", "r²SCAN+rVV10": 0.21, "RPBE": 0.23, "rev-vdW-DF2": 0.13}, {"member": "4.4 per nm², or 1/2 for each (1×1) cell of the unreconstructed face", "note": "Its own record lists a doubt.", "r²SCAN+rVV10": 0.35, "RPBE": 0.38, "rev-vdW-DF2": 0.21}, {"member": "6.5 per nm², or 3/4 for each (1×1) cell of the unreconstructed face", "note": "Its own record lists a doubt.", "r²SCAN+rVV10": -0.12, "RPBE": -0.1, "rev-vdW-DF2": -0.24}, {"member": "8.7 per nm², or 1 for each (1×1) cell of the unreconstructed face", "note": "Its own record lists a doubt.", "r²SCAN+rVV10": -0.32, "RPBE": -0.31, "rev-vdW-DF2": -0.43}, {"member": "13.1 per nm², or 3/2 for each (1×1) cell of the unreconstructed face", "note": "Its own record lists a doubt.", "RPBE": 1.16, "rev-vdW-DF2": 0.93}, {"member": "17.4 per nm², or 2 for each (1×1) cell of the unreconstructed face", "note": "Its own record lists a doubt.", "r²SCAN+rVV10": 1.48, "RPBE": 1.49, "rev-vdW-DF2": 1.28}]}, {"quantity": "the energy to take off Ru(g), in eV", "methods_and_checks": ["r²SCAN+rVV10. Each value is one local removal from the lowest structure that a search found, with ligands from within 5 Å. What stays behind was only relaxed, so a value is an upper bound, and can jump by several eV between members with the atom that was within reach and how well its hole heals. All the methods share those structures, so their agreement doesn't make such a jump a trend in etching. None has been checked against a measurement. RPBE and rev-vdW-DF2 are single points on the r²SCAN+rVV10 structures and lattice, and of those only rev-vdW-DF2 has dispersion. The cell keeps the untreated lattice, so a modified layer can be strained. Energies have no zero-point, thermal or spin–orbit terms, and none is a barrier."], "members": [{"member": "1.1 per nm², or 1/8 for each (1×1) cell of the unreconstructed face", "note": "Bonds cut: 8 Ru–Ru and 1 Ru–Br. With the rest in its lowest known form it would be 7.86 eV in r²SCAN+rVV10, by a run with a doubt. Its own record lists a doubt.", "r²SCAN+rVV10": 7.97, "RPBE": 7.12, "rev-vdW-DF2": 8.35}, {"member": "2.2 per nm², or 1/4 for each (1×1) cell of the unreconstructed face", "note": "Bonds cut: 8 Ru–Ru and 1 Ru–Br. With the rest in its lowest known form it would be 7.84 eV in r²SCAN+rVV10, by a run with a doubt. Its own record lists a doubt.", "r²SCAN+rVV10": 7.95, "RPBE": 7.13, "rev-vdW-DF2": 8.35}, {"member": "4.4 per nm², or 1/2 for each (1×1) cell of the unreconstructed face", "note": "Bonds cut: 8 Ru–Ru and 1 Ru–Br. Its own record lists a doubt.", "r²SCAN+rVV10": 7.95, "RPBE": 7.1, "rev-vdW-DF2": 8.36}, {"member": "6.5 per nm², or 3/4 for each (1×1) cell of the unreconstructed face", "note": "Bonds cut: 8 Ru–Ru and 2 Ru–Br. Its own record lists a doubt.", "r²SCAN+rVV10": 7.24, "RPBE": 6.35, "rev-vdW-DF2": 7.7}, {"member": "8.7 per nm², or 1 for each (1×1) cell of the unreconstructed face", "note": "Bonds cut: 8 Ru–Ru and 2 Ru–Br. Its own record lists a doubt.", "r²SCAN+rVV10": 7.39, "RPBE": 6.46, "rev-vdW-DF2": 7.82}], "agreement": {"margin": 0.03, "all methods": {"on_each_member's_sign": {"agree": 5, "disagree": 0}, "on_each_pair's_order": {"agree": 7, "disagree": 0, "too_close_to_tell": 3}}, "RPBE against r²SCAN+rVV10": {"on_each_member's_sign": {"agree": 5, "disagree": 0}, "on_each_pair's_order": {"agree": 7, "disagree": 0, "too_close_to_tell": 3}, "mean_difference": -0.868, "mean_absolute_difference_as_percent_of_the_mean_size": 11.3, "mean_absolute_difference_in_changes_between_members_as_percent_of_their_mean_size": 12.9}, "rev-vdW-DF2 against r²SCAN+rVV10": {"on_each_member's_sign": {"agree": 5, "disagree": 0}, "on_each_pair's_order": {"agree": 7, "disagree": 0, "too_close_to_tell": 3}, "mean_difference": 0.416, "mean_absolute_difference_as_percent_of_the_mean_size": 5.4, "mean_absolute_difference_in_changes_between_members_as_percent_of_their_mean_size": 9.4}}}, {"quantity": "the energy to take off RuBr₃(g), in eV", "methods_and_checks": ["r²SCAN+rVV10. Each value is one local removal from the lowest structure that a search found, with ligands from within 5 Å. What stays behind was only relaxed, so a value is an upper bound, and can jump by several eV between members with the atom that was within reach and how well its hole heals. All the methods share those structures, so their agreement doesn't make such a jump a trend in etching. None has been checked against a measurement. RPBE and rev-vdW-DF2 are single points on the r²SCAN+rVV10 structures and lattice, and of those only rev-vdW-DF2 has dispersion. The cell keeps the untreated lattice, so a modified layer can be strained. Energies have no zero-point, thermal or spin–orbit terms, and none is a barrier."], "members": [{"member": "4.4 per nm², or 1/2 for each (1×1) cell of the unreconstructed face", "note": "Bonds cut: 8 Ru–Ru and 5 Ru–Br. It had 1 of its 3 ligands, and took 2 from other atoms. Its own record lists a doubt.", "r²SCAN+rVV10": 9.73, "RPBE": 7.35, "rev-vdW-DF2": 9.57}, {"member": "6.5 per nm², or 3/4 for each (1×1) cell of the unreconstructed face", "note": "Bonds cut: 8 Ru–Ru and 7 Ru–Br. It had 2 of its 3 ligands, and took 1 from other atoms. Its own record lists a doubt.", "r²SCAN+rVV10": 8.62, "RPBE": 5.59, "rev-vdW-DF2": 8.39}, {"member": "8.7 per nm², or 1 for each (1×1) cell of the unreconstructed face", "note": "Bonds cut: 8 Ru–Ru and 7 Ru–Br. It had 2 of its 3 ligands, and took 1 from other atoms. Its own record lists a doubt.", "r²SCAN+rVV10": 7.68, "RPBE": 4.44, "rev-vdW-DF2": 7.54}], "agreement": {"margin": 0.03, "all methods": {"on_each_member's_sign": {"agree": 3, "disagree": 0}, "on_each_pair's_order": {"agree": 3, "disagree": 0}}, "RPBE against r²SCAN+rVV10": {"on_each_member's_sign": {"agree": 3, "disagree": 0}, "on_each_pair's_order": {"agree": 3, "disagree": 0}, "mean_difference": -2.88, "mean_absolute_difference_as_percent_of_the_mean_size": 33.2, "mean_absolute_difference_in_changes_between_members_as_percent_of_their_mean_size": 42.0}, "rev-vdW-DF2 against r²SCAN+rVV10": {"on_each_member's_sign": {"agree": 3, "disagree": 0}, "on_each_pair's_order": {"agree": 3, "disagree": 0}, "mean_difference": -0.177, "mean_absolute_difference_as_percent_of_the_mean_size": 2.0, "mean_absolute_difference_in_changes_between_members_as_percent_of_their_mean_size": 4.4}}}, {"quantity": "the energy to take off RuBr₄(g), in eV", "methods_and_checks": ["r²SCAN+rVV10. Each value is one local removal from the lowest structure that a search found, with ligands from within 5 Å. What stays behind was only relaxed, so a value is an upper bound, and can jump by several eV between members with the atom that was within reach and how well its hole heals. All the methods share those structures, so their agreement doesn't make such a jump a trend in etching. None has been checked against a measurement. RPBE and rev-vdW-DF2 are single points on the r²SCAN+rVV10 structures and lattice, and of those only rev-vdW-DF2 has dispersion. The cell keeps the untreated lattice, so a modified layer can be strained. Energies have no zero-point, thermal or spin–orbit terms, and none is a barrier."], "members": [{"member": "4.4 per nm², or 1/2 for each (1×1) cell of the unreconstructed face", "note": "Bonds cut: 10 Ru–Ru and 8 Ru–Br. It had none of its 4 ligands, and took 4 from other atoms. With the rest in its lowest known form it would be 11.19 eV in r²SCAN+rVV10, by a run with a doubt. Its own record lists a doubt.", "r²SCAN+rVV10": 11.75, "RPBE": 8.55, "rev-vdW-DF2": 11.0}, {"member": "6.5 per nm², or 3/4 for each (1×1) cell of the unreconstructed face", "note": "Bonds cut: 10 Ru–Br and 8 Ru–Ru. It had 2 of its 4 ligands, and took 2 from other atoms. Its own record lists a doubt.", "r²SCAN+rVV10": 9.98, "RPBE": 6.25, "rev-vdW-DF2": 9.25}, {"member": "8.7 per nm², or 1 for each (1×1) cell of the unreconstructed face", "note": "Bonds cut: 8 Ru–Ru and 10 Ru–Br. It had 2 of its 4 ligands, and took 2 from other atoms. With the rest in its lowest known form it would be 8.30 eV in r²SCAN+rVV10, by a run with a doubt. Its own record lists a doubt.", "r²SCAN+rVV10": 9.03, "RPBE": 5.01, "rev-vdW-DF2": 8.35}, {"member": "13.1 per nm², or 3/2 for each (1×1) cell of the unreconstructed face", "note": "Bonds cut: 1 Ru–Br. It had 4 of its 4 ligands already. Its own record lists a doubt.", "RPBE": -0.65, "rev-vdW-DF2": 0.51}, {"member": "17.4 per nm², or 2 for each (1×1) cell of the unreconstructed face", "note": "Bonds cut: 3 Ru–Br. It had 4 of its 4 ligands already. Its own record lists a doubt.", "r²SCAN+rVV10": 2.06, "RPBE": 0.4, "rev-vdW-DF2": 1.98}]}]}